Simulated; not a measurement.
{"material": "amorphous SiO₂/largely crystalline HfO₂ with an oxide layer of 50% Li and 50% Ti", "family": "dipole layers between amorphous silica and largely crystalline hafnia", "design": {"dopant": "Li", "codopant": "Ti", "share": 50}, "added_cations_1e14_per_cm2": {"Li": 3.63, "Ti": 3.63}, "method": "Learned potentials made this structure. NEP89 quenched the two films, and PET-MAD relaxed them, and then, with every mass set to 25 u, melted the middle of the stack at 5000 K, held it at 3200 K for 4.5 ps, cooled it to 1400 K in 9 ps and then to 100 K, and relaxed it. r²SCAN at 500 eV (PAW, Γ point, dipole correction) then relaxed it for up to 12 steps, towards 0.12 eV/Å. Atoms tagged 0 stayed where the potentials put them, and those tagged 2 moved as one body. The undoped stacks' and crystalline oxides' values were calculated beforehand in the DFT code, with the same PAW files. A threshold shift is the vacuum step of a blank, which is the same stack with a layer of HfO₂, less this stack's.", "check_against_measurements": "This method missed its check: for six elements, differences between mean shifts were 0.32 V off, where 0.25 was allowed and predicting no change gives 0.44. That supports a large change's direction, and not its size. The other quantities are unchecked. No measured shift was compared for Li. Measured with Ti alone, in other stacks: about +0.25 V for 1 nm of its oxide (Maeng et al., Applied Physics Letters 96, 082905, 2010).", "limits": "There is no silicon channel, gate metal or fixed charge, and the layer was put at the interface by hand. The potentials have no explicit long-range electrostatics. PET-MAD's energies favour large dipoles more than r²SCAN's do, so it probably exaggerates differences between layers. The slab's free faces can set its gap. The melt's height is fixed by an assumed volume for each oxide, which the added thickness mostly repeats.", "note": "This is one small glass. Its step scatters from glass to glass by 0.6 to 1.2 V, depending on the layer, so only the mean of many is a prediction. A state's shares are as the DFT code divides it among the atoms, and another division would give other shares.", "zero_of_the_shifts": "The blank only adds HfO₂ to HfO₂, which should shift nothing, yet its vacuum step lies 0.26 ± 0.05 V from that of the stack with no layer, for an unknown cause. So the zero of these shifts is unsure by about that much, and those from the blank were mostly more negative than the measured ones.", "threshold_shift_of_all_cells_V": {"mean": -0.652, "standard_error": 0.075, "cells": 128, "mean_from_the_stack_with_no_layer": -0.387}, "r2SCAN": {"vacuum_step_hafnia_less_silica_eV": -0.718, "slab_gap_eV": 3.386, "highest_filled_state_shares": {"Si": 0.0, "O": 0.95, "Hf": 0.05, "Ti": 0.0, "Li": 0.0}, "lowest_empty_state_shares": {"Si": 0.0, "O": 0.2, "Hf": 0.04, "Ti": 0.76, "Li": 0.0}, "threshold_shift_V": 0.097, "largest_force_left_eV_per_angstrom": 0.053, "dopants": {"Li": {"effective_coordination_number": 3.59, "oxygen_bond_angstrom": 1.979, "share_of_its_oxygens_on_Si": 0.6, "share_of_its_oxygens_on_Hf": 0.6}, "Ti": {"effective_coordination_number": 4.37, "oxygen_bond_angstrom": 1.857, "share_of_its_oxygens_on_Si": 0.41, "share_of_its_oxygens_on_Hf": 0.53}}, "Si_O_Si_bridges": 42, "oxygens_on_one_Si": 13, "O_O_bonds": 0}, "structure_from_the_learned_potentials": {"cell_angstrom": [10.5, 10.5, 29.0], "elements": "Si O O Si Si O O O O Si O O O Si O Si O Si O O O O Si O Si Si Si Si O O Si O O O Si Si Si Si O O O O Si O O O Si O O O O O O O O Si O O O O O O O O O Si O Si O Si O Si O O O Hf O O Hf O Hf Hf Hf O O Hf Hf O Hf O O O Hf O Hf O O O O O Hf Hf O O Hf O Hf O O O O O O Hf Hf O O Hf O O O O O Hf O Hf O O O Hf O Hf O O O Hf Hf O O Hf O O O O O O Ti O O Ti Li Li O O Ti O Li Li Ti O O O", "tags": "011110101110101011011100011100110011010010000101001111111101111000100001212211212121211222211211112122212211112111122122121122222212211212112121111111111111111111", "positions_angstrom": [[6.169, 8.598, 8.864], [1.508, 1.804, 14.493], [9.782, 3.289, 9.859], [10.003, 0.953, 12.018], [8.66, 4.443, 13.783], [3.147, 6.063, 7.104], [3.152, 5.638, 11.494], [7.966, 6.501, 6.361], [5.617, 8.164, 10.291], [0.358, 8.656, 11.856], [1.698, 0.06, 16.326], [3.481, 0.656, 8.524], [9.921, 5.332, 14.239], [1.668, 5.991, 7.795], [7.123, 8.099, 13.283], [1.436, 3.488, 6.495], [3.185, 10.383, 13.666], [2.955, 1.48, 13.831], [7.749, 8.847, 9.055], [4.07, 2.056, 14.849], [4.96, 1.281, 10.54], [1.598, 7.652, 11.642], [9.06, 3.06, 6.841], [9.16, 4.525, 7.485], [2.323, 1.757, 8.712], [10.164, 3.836, 11.328], [4.53, 5.155, 12.139], [1.806, 6.242, 10.864], [2.502, 4.258, 5.482], [5.231, 5.897, 5.704], [8.679, 7.792, 9.834], [8.801, 4.354, 12.111], [0.892, 1.212, 9.233], [1.892, 6.64, 9.274], [6.206, 7.774, 11.835], [1.015, 1.526, 16.048], [6.396, 6.218, 6.848], [4.28, 9.152, 13.827], [6.425, 4.864, 7.786], [9.197, 1.808, 7.874], [7.779, 7.171, 11.031], [5.918, 7.503, 7.704], [6.14, 3.351, 7.208], [2.119, 2.193, 7.159], [5.834, 2.175, 8.278], [2.924, 2.806, 9.827], [3.899, 4.96, 6.132], [4.907, 8.673, 12.444], [10.445, 3.09, 5.901], [4.702, 3.563, 6.459], [3.288, 8.008, 14.374], [3.127, 2.143, 12.37], [0.656, 5.11, 11.181], [0.141, 2.466, 12.108], [5.748, 6.164, 11.889], [3.981, 2.482, 11.047], [4.917, 3.768, 11.376], [9.21, 0.862, 10.566], [7.493, 2.953, 6.326], [4.534, 4.92, 13.745], [0.641, 10.265, 12.019], [9.942, 8.508, 10.537], [1.374, 2.67, 17.114], [9.209, 6.753, 8.692], [0.376, 6.528, 6.874], [5.028, 0.92, 8.943], [10.158, 8.229, 13.268], [9.854, 1.72, 9.357], [5.696, 10.062, 8.443], [9.309, 6.097, 7.244], [1.32, 4.409, 7.855], [5.747, 5.214, 14.807], [7.312, 10.089, 21.7], [7.304, 5.922, 17.845], [2.059, 2.354, 23.466], [5.563, 3.725, 21.99], [8.972, 3.373, 19.824], [8.979, 6.181, 19.702], [3.814, 6.309, 23.093], [1.995, 8.531, 19.894], [2.062, 3.724, 21.993], [6.927, 8.298, 15.33], [9.062, 8.976, 21.993], [5.626, 0.93, 19.829], [5.565, 5.164, 23.516], [7.281, 2.198, 19.467], [0.372, 7.013, 19.444], [7.311, 7.564, 21.509], [0.314, 6.31, 23.093], [0.31, 7.562, 21.508], [9.062, 7.605, 23.466], [5.462, 8.777, 19.731], [3.138, 6.91, 16.024], [5.564, 10.414, 23.516], [2.143, 4.411, 17.84], [8.942, 0.601, 13.192], [4.881, 0.692, 17.389], [0.223, 5.264, 17.967], [2.059, 7.604, 23.468], [3.234, 8.298, 17.607], [2.062, 8.974, 21.994], [7.314, 6.31, 23.092], [3.807, 7.562, 21.51], [9.893, 1.297, 16.092], [0.312, 1.061, 23.091], [0.312, 10.088, 21.702], [1.72, 9.745, 18.186], [5.526, 6.222, 19.646], [5.384, 9.511, 14.952], [8.728, 2.994, 14.412], [0.308, 2.312, 21.506], [4.124, 3.19, 17.736], [1.179, 7.538, 15.632], [8.871, 4.715, 18.337], [7.222, 7.387, 19.351], [9.062, 10.414, 23.516], [3.806, 2.312, 21.507], [5.611, 4.745, 18.154], [0.314, 4.84, 21.703], [2.063, 10.413, 23.517], [2.568, 0.628, 19.275], [5.56, 2.355, 23.462], [3.934, 5.845, 17.773], [3.728, 7.263, 19.36], [2.065, 5.162, 23.518], [3.813, 1.061, 23.091], [9.06, 2.355, 23.462], [3.813, 4.839, 21.703], [5.56, 7.605, 23.464], [9.063, 3.726, 21.99], [10.478, 0.29, 18.564], [7.313, 1.062, 23.089], [3.812, 10.088, 21.703], [2.288, 3.369, 19.751], [8.746, 7.352, 15.743], [5.562, 8.976, 21.992], [3.848, 2.053, 19.424], [7.308, 2.314, 21.506], [5.625, 3.505, 19.842], [9.076, 9.669, 17.789], [9.064, 5.164, 23.516], [8.762, 8.796, 19.691], [7.313, 4.841, 21.7], [0.157, 8.293, 17.932], [7.632, 0.556, 18.361], [8.245, 9.888, 15.632], [5.926, 10.18, 18.46], [2.109, 6.024, 19.44], [6.751, 1.652, 15.528], [5.204, 2.198, 16.188], [1.808, 9.27, 14.819], [8.575, 9.255, 13.301], [7.286, 3.378, 17.861], [6.98, 8.657, 17.643], [8.456, 1.24, 14.959], [2.328, 5.152, 16.003], [7.376, 5.355, 11.246], [0.788, 1.742, 19.661], [10.193, 7.058, 14.785], [7.205, 5.117, 14.083], [5.615, 4.165, 16.023], [5.487, 6.691, 15.466]]}, "structure_after_r2SCAN": {"cell_angstrom": [10.5, 10.5, 29.0], "elements": "Si O O Si Si O O O O Si O O O Si O Si O Si O O O O Si O Si Si Si Si O O Si O O O Si Si Si Si O O O O Si O O O Si O O O O O O O O Si O O O O O O O O O Si O Si O Si O Si O O O Hf O O Hf O Hf Hf Hf O O Hf Hf O Hf O O O Hf O Hf O O O O O Hf Hf O O Hf O Hf O O O O O O Hf Hf O O Hf O O O O O Hf O Hf O O O Hf O Hf O O O Hf Hf O O Hf O O O O O O Ti O O Ti Li Li O O Ti O Li Li Ti O O O", "tags": "011110101110101011011100011100110011010010000101001111111101111000100001212211212121211222211211112122212211112111122122121122222212211212112121111111111111111111", "positions_angstrom": [[6.169, 8.598, 8.864], [1.407, 1.501, 14.368], [9.787, 3.288, 9.846], [9.979, 0.913, 11.998], [8.565, 4.318, 13.739], [3.147, 6.063, 7.104], [3.134, 5.613, 11.454], [7.966, 6.501, 6.361], [5.62, 8.105, 10.265], [0.328, 8.631, 11.873], [1.527, -0.324, 16.159], [3.481, 0.656, 8.524], [9.786, 5.228, 14.262], [1.668, 5.991, 7.795], [7.128, 7.931, 13.25], [1.436, 3.488, 6.495], [3.134, 10.148, 13.576], [2.871, 1.239, 13.735], [7.749, 8.847, 9.055], [3.953, 1.826, 14.771], [4.972, 1.244, 10.539], [1.569, 7.631, 11.641], [9.06, 3.06, 6.841], [9.16, 4.525, 7.485], [2.323, 1.757, 8.712], [10.151, 3.809, 11.326], [4.488, 5.093, 12.109], [1.782, 6.228, 10.859], [2.502, 4.258, 5.482], [5.231, 5.897, 5.704], [8.658, 7.772, 9.829], [8.76, 4.298, 12.076], [0.892, 1.212, 9.233], [1.892, 6.64, 9.274], [6.212, 7.661, 11.791], [0.931, 1.184, 15.92], [6.396, 6.218, 6.848], [4.224, 8.932, 13.778], [6.425, 4.864, 7.786], [9.197, 1.808, 7.874], [7.756, 7.082, 10.978], [5.918, 7.503, 7.704], [6.14, 3.351, 7.208], [2.119, 2.193, 7.159], [5.834, 2.175, 8.278], [2.93, 2.798, 9.82], [3.899, 4.96, 6.132], [4.932, 8.56, 12.409], [10.445, 3.09, 5.901], [4.702, 3.563, 6.459], [3.26, 7.734, 14.248], [3.059, 1.96, 12.304], [0.633, 5.097, 11.193], [0.106, 2.433, 12.103], [5.732, 6.059, 11.837], [3.951, 2.404, 11.047], [4.868, 3.687, 11.395], [9.193, 0.852, 10.544], [7.493, 2.953, 6.326], [4.437, 4.829, 13.708], [0.63, 10.238, 11.994], [9.893, 8.48, 10.573], [1.398, 2.252, 17.009], [9.209, 6.753, 8.692], [0.376, 6.528, 6.874], [5.028, 0.92, 8.943], [10.158, 8.197, 13.298], [9.854, 1.72, 9.357], [5.696, 10.062, 8.443], [9.309, 6.097, 7.244], [1.32, 4.409, 7.855], [5.677, 4.995, 14.766], [7.195, 9.549, 21.548], [7.222, 5.459, 17.703], [1.941, 1.814, 23.314], [5.445, 3.185, 21.839], [8.852, 2.832, 19.663], [8.866, 5.651, 19.583], [3.697, 5.769, 22.942], [1.896, 8.048, 19.738], [1.945, 3.184, 21.841], [6.833, 8.077, 15.265], [8.944, 8.435, 21.841], [5.484, 0.405, 19.726], [5.447, 4.624, 23.365], [7.148, 1.687, 19.319], [0.271, 6.486, 19.316], [7.193, 7.023, 21.357], [0.197, 5.77, 22.942], [0.192, 7.022, 21.357], [8.944, 7.065, 23.315], [5.357, 8.272, 19.585], [3.127, 6.578, 15.887], [5.446, 9.874, 23.364], [2.086, 4.027, 17.686], [8.903, 0.501, 13.132], [4.773, 0.407, 17.311], [0.109, 4.769, 17.85], [1.942, 7.064, 23.317], [3.183, 7.938, 17.466], [1.944, 8.434, 21.843], [7.196, 5.77, 22.941], [3.689, 7.022, 21.358], [9.805, 1.188, 15.967], [0.195, 0.521, 22.939], [0.195, 9.548, 21.551], [1.575, 9.286, 18.019], [5.431, 5.724, 19.56], [5.284, 9.26, 14.96], [8.567, 2.866, 14.344], [0.191, 1.772, 21.355], [4.015, 2.852, 17.606], [1.17, 7.294, 15.53], [8.769, 4.207, 18.213], [7.112, 6.887, 19.218], [8.945, 9.873, 23.365], [3.688, 1.772, 21.356], [5.514, 4.316, 18.064], [0.196, 4.299, 21.552], [1.945, 9.873, 23.365], [2.417, 0.166, 19.106], [5.442, 1.815, 23.31], [3.904, 5.492, 17.614], [3.638, 6.838, 19.215], [1.948, 4.622, 23.366], [3.695, 0.521, 22.94], [8.942, 1.815, 23.311], [3.695, 4.298, 21.551], [5.442, 7.065, 23.313], [8.945, 3.186, 21.839], [10.307, -0.202, 18.296], [7.196, 0.522, 22.938], [3.694, 9.548, 21.551], [2.18, 2.893, 19.611], [8.807, 7.382, 15.879], [5.444, 8.436, 21.84], [3.712, 1.593, 19.249], [7.19, 1.774, 21.354], [5.5, 2.982, 19.699], [8.938, 9.079, 17.61], [8.946, 4.624, 23.365], [8.649, 8.263, 19.53], [7.196, 4.301, 21.549], [0.086, 7.782, 17.846], [7.498, 0.022, 18.255], [8.114, 9.714, 15.478], [5.768, 9.738, 18.328], [2.04, 5.551, 19.267], [6.613, 1.376, 15.355], [5.111, 1.898, 16.099], [1.751, 8.98, 14.665], [8.537, 9.181, 13.413], [7.133, 2.885, 17.721], [6.823, 8.21, 17.494], [8.368, 1.076, 14.882], [2.217, 4.863, 15.89], [7.351, 5.266, 11.155], [0.64, 1.301, 19.449], [10.14, 6.946, 14.768], [7.12, 5.014, 14.023], [5.548, 3.875, 15.904], [5.428, 6.457, 15.445]]}, "run_times": ["melt and quench of 2 cells with the learned potential PET-MAD, 64 runs (162 atoms): 2,114 to 5,623 s each on 4 vCPUs (AMD EPYC, Intel Xeon).", "r²SCAN relaxation, 128 runs (162 atoms): 72 to 1,006 s each on 16 vCPUs (AMD EPYC, Intel Xeon).", "HSE06 single point, 4 runs (162 atoms): 407 to 1,090 s each on 16 vCPUs (AMD EPYC, Intel Xeon)."]}